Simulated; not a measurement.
{"defect": "B in place of Si", "place": "0.8 Å into the amorphous SiO₂ from interface 2, Si₃N₄ under SiO₂", "stack": "SiO₂ on Si₃N₄", "series": ["an impurity on one Si site of amorphous SiO₂ (at atom Si153) in a stack of SiO₂ on Si₃N₄, by its element"], "model": "The clean cell has 264 atoms and is 11.3 × 11.3 Å in the plane. It repeats 14 Å of amorphous Si₃N₄ and 12 Å of amorphous SiO₂, with no vacuum. The two glasses are one small, fully bonded network, of about 2.8 g/cm³ in the nitride and 2.3 in the oxide. 7% of the nitride's atoms are H, which its band edges and permittivity leave out. The cell is one of 48 networks that were annealed by switching bonds under a model of springs, with 11 H atoms on chosen sorts of site. The learned potential PET-MAD relaxed the lowest, and r²SCAN chose among eight for a low energy, a clean gap and a usual density. The cell was aged until 47 anneals and pushes with PET-MAD proposed nothing that r²SCAN put 0.01 eV lower. r²SCAN then relaxed its atoms and its period. A real interface has many local structures, and this is only one.", "method": "Plane-wave PAW DFT in our DFT code, with waves that fade out about a cutoff of 510 eV and end at 561, the one k-point (¼, ¼, ¼) and 0.01 eV of Gaussian smearing. The meta-GGA r²SCAN and the screened hybrid HSE06 each relaxed all the atoms, at a fixed lattice. The learned potential PET-MAD, which knows no charge, relaxed 48 starts near this site and proposed 17 forms. Rough neutral single points, and then the relaxed states' orbitals, suggested which charges could be stable with the Fermi level between about -1.6 and 5.1 eV on HSE06's scale below. No charge past ±4 was tried, nor past ±2 in a cell that differs from the clean one only by an O atom or an added H. r²SCAN relaxed the likeliest forms, and some that were built by rule, with the charge +1, 0 or −1. In each charge that it held, it also relaxed any new form among the lowest two that another learned potential found from those forms and 32 or more distortions. That search had two rounds, whose starts and forms are counted together, repeats included. The second had more and other distortions, and handed up to twice as many forms to r²SCAN. HSE06 relaxed the lowest of them and further starts, with the charge +1, 0 or −1. Each charge's lowest state was then solved again, in every functional, with a free spin and a search for lower electronic states. A charge counts only if it stays at the defect. Its periodic images are removed by this study's own solution of Komsa and Pasquarello's model, with a Gaussian charge and a fitted dipole between layers of calculated permittivity, lined up at the far atoms. As a check, HSE06 relaxed each state again in a cell of twice the area, without that search. A layer's band edges are calculated apart, in the same functional on a k-mesh, and lined up by the potential at its inner atoms. They are the bulk material's, and lack a thin layer's confinement, though a monolayer's are those of the lone sheet. A crystal's have r²SCAN's shift from spin–orbit coupling, which nothing else has, and a glass's lie in the tails of its bands. No energy has vibrations or temperature.", "known_errors": "Against 10 measured levels of dangling bonds at Si and SiC under SiO₂, HSE06 was 0.58 eV off on average (28% of the gap). That failed our check, as it did no better between like cases than predicting no change. On Si its +1/0 levels were on average 0.31 eV too low (28%), and its 0/−1 levels 0.13 eV too high (12%). On SiC those of a C adatom over a second-layer C, which may not be the measured centre, were 2.01 eV too high (62%). Against 46 measured levels of main-group defects in bulk crystals, placed in the middle of such stacks' channels, HSE06 gave a value for 43, and was 0.13 eV off on average (7% of the gap). That missed our marks, but beat predicting no change between like cases. Against 24 measured levels of transition metals placed likewise, HSE06 was 0.18 eV off on average (13% of the gap). That passed our check. Against 9 measured levels in insulators, which are less surely assigned, HSE06 gave a value for 7, and was 0.54 eV off on average (8% of the insulator's calculated gap), mostly too low. That missed our marks, but beat predicting no change between like cases. Against 36 measured valence offsets at insulators, HSE06 was 0.73 eV off on average (36% of their size), mostly too low. That missed our marks, but beat predicting no change between like cases. HSE06's isotropic hyperfine couplings were a median of 22% from 9 measured ones. That missed our marks, but beat predicting no change between like cases. This stack's HSE06 barrier for holes from amorphous Si₃N₄ into amorphous SiO₂, as a mean over its interfaces, is 0.28 eV (11%) under one laboratory's measurement. At the nitride's K centre (a dangling bond on Si with three N behind it), HSE06 had the neutral's spin on that Si, as measured, at 6 of 6 sites, and the measured negative U at 2 of 6 sites (with no value at 1). The mean of its two levels was 1.22 eV too low (27% of the gap). This is no independent check. A 4×4 k-mesh moved r²SCAN's formation energies of seven defects by up to 0.03 eV (about 1%) in a stack on Si that is 12 Å wide, and a Si vacancy's by 0.18 eV (about 5%) in one of 11 Å. The search for forms had one round unless the method says two, and it can miss a lower one, above all in a glass. After one round, a harder search put some charge over 0.1 eV lower in r²SCAN in 18 of 70 random defects, by 0.55 eV on average (19% of those formation energies) and up to 1.3. After two, a third round did so in 8 of 50 others, by 0.47 eV on average (23% of those formation energies) and up to 1.0. A state with fewer than two unpaired electrons had our DFT code's light search for lower electronic states, and its standard one lowered none of 180 such states. In 139 defects, VASP's r²SCAN levels on the same structures differed by 0.02 eV on average (0.8% of the first layer's HSE06 gap).", "notes": ["The defect may have further levels in its own layer's wider gap, since a charge whose orbital lies in the bands of amorphous Si₃N₄ can't be kept on it here.", "At a level outside the gap of amorphous Si₃N₄, one of the two charges would in time give its carrier to those bands. It stays at the defect here, since this thin cell's gap is wider or its own atoms hold it."], "conventions": "Edges, levels and orbitals count from each functional's own valence edge of amorphous Si₃N₄, where that layer comes nearest to the defect. A formation energy has the Fermi level there, and exchanges atoms with α-rhombohedral B and Si. A solid element has its r²SCAN structure, a dense k-mesh, and no spin unless it's Cr, Mn, Fe, Co or Ni. Atoms keep their numbers in the clean stack. The near atoms' places count from the defect's centre, with z across the layers. Each is at its periodic image nearest that, so a bond may cross the cell's edge. An IAO charge is an atom's charge in our DFT code's intrinsic atomic orbitals. A distortion includes any shift of whole layers against each other, which so small a cell can exaggerate.", "the_site_in_the_clean_stack_in_HSE06": {"atoms": [{"atom": "Si153", "bonds_angstrom": ["O 1.621", "O 1.631", "O 1.643", "N 1.709"], "bond_angles_degrees": [95.8, 98.7, 106.1, 113.4, 114.9, 128.6], "iao_charge": 1.75}]}, "band_edges_eV": {"HSE06": {"amorphous Si₃N₄": {"valence": 0.0, "conduction": 4.44}, "amorphous SiO₂": {"valence": -2.33, "conduction": 5.14}}, "HISS": {"amorphous Si₃N₄": {"valence": 0.0, "conduction": 5.27}, "amorphous SiO₂": {"valence": -2.55, "conduction": 6.0}}, "TASK": {"amorphous Si₃N₄": {"valence": 0.0, "conduction": 4.51}, "amorphous SiO₂": {"valence": -2.29, "conduction": 6.21}}, "r²SCAN": {"amorphous Si₃N₄": {"valence": 0.0, "conduction": 3.55}, "amorphous SiO₂": {"valence": -2.11, "conduction": 4.25}}}, "lowest held charges as the Fermi level rises through the gap of amorphous Si₃N₄": {"HSE06": ["0", "−1"], "HISS": ["0", "−1"], "TASK": ["−1"], "r²SCAN": ["−1"]}, "charge_transition_levels": [{"charges": "+1/0", "eV": {"HSE06": -0.57, "HISS": -0.25, "TASK": -1.37, "r²SCAN": -1.48}, "against amorphous Si₃N₄": {"under the valence edge": ["HSE06", "HISS", "TASK", "r²SCAN"]}, "in_HSE06": {"both_charges_can_be_the_lowest": true, "mass_weighted_distortion_angstrom_root_u": 11.7, "note": "The two charges differ in their bonds, so the distortion and any relaxation energy include that rebonding, which may have a barrier.", "from the edges of amorphous Si₃N₄, eV": {"over_valence": -0.57, "under_conduction": 5.02}, "from the edges of amorphous SiO₂, eV": {"over_valence": 1.76, "under_conduction": 5.71}, "eV in a cell of twice the area": -0.56}}, {"charges": "0/−1", "eV": {"HSE06": 0.36, "HISS": 0.78, "TASK": -0.15, "r²SCAN": -0.1}, "against amorphous Si₃N₄": {"in the gap": ["HSE06", "HISS"], "under the valence edge": ["TASK", "r²SCAN"]}, "in_HSE06": {"both_charges_can_be_the_lowest": true, "mass_weighted_distortion_angstrom_root_u": 1.6, "from the edges of amorphous Si₃N₄, eV": {"over_valence": 0.36, "under_conduction": 4.08}, "from the edges of amorphous SiO₂, eV": {"over_valence": 2.7, "under_conduction": 4.78}, "at the fixed atoms of charge 0": {"vertical_level_eV": 1.44, "relaxation_energy_eV": 1.07}, "eV in a cell of twice the area": 0.36}}], "U = E(q+1) + E(q−1) − 2E(q), in eV, by q": {"0": {"HSE06": 0.93, "HISS": 1.03, "TASK": 1.22, "r²SCAN": 1.38}}, "charge_states": [{"charge": "+1", "formation_energy_eV": {"HSE06": 3.74, "HISS": 3.71, "r²SCAN": 4.58}, "in_HSE06": {"net_spin_moment_mu_B": 0, "atoms": [{"atom": "B265", "bonds_angstrom": {"O238": 1.354, "N20": 1.398, "O231": 1.486}, "bond_angles_degrees": [116.2, 120.8, 121.6], "iao_charge": 0.64}], "new_bonds_angstrom": {"N17–O192": 1.51, "N20–B265": 1.4, "Si112–O231": 1.83, "O231–B265": 1.49, "O238–B265": 1.35}, "largest_move_of_a_host_atom_angstrom": {"within 5 Å": 1.74, "beyond": 0.66}, "included_correction_for_periodic_images_eV": 0.15, "near_atoms_angstrom": {"B265": [0.0, 0.37, 0.2], "O231": [-0.11, -1.11, 0.32], "O238": [1.0, 0.96, -0.5], "N20": [-0.8, 1.12, 1.07], "Si112": [0.8, -1.58, 1.84], "Si137": [-0.82, -2.44, -0.64], "Si180": [2.11, 1.69, 0.51], "O261": [2.38, 0.41, 1.5], "Si177": [-1.05, 0.74, 2.7], "N41": [0.18, -0.44, 2.96], "Si179": [-1.52, 2.6, 0.7], "O228": [-1.28, 2.72, -0.88], "O204": [1.51, -0.84, -2.76], "O192": [2.05, -2.31, 1.03], "O223": [0.29, -2.82, -1.68], "N18": [1.61, 2.92, 1.6], "O263": [-1.02, -3.72, 0.29]}}, "change of HSE06's formation energy in a cell of twice the area, eV": -0.01}, {"charge": "0", "formation_energy_eV": {"HSE06": 3.17, "HISS": 3.45, "r²SCAN": 3.1}, "in_HSE06": {"net_spin_moment_mu_B": 1, "atoms": [{"atom": "B265", "bonds_angstrom": {"O192": 1.427, "O231": 1.431, "O238": 1.479, "N20": 1.675}, "bond_angles_degrees": [93.8, 103.3, 107.9, 110.2, 115.9, 126.2], "iao_charge": 0.61}, {"atom": "N20", "bonds_angstrom": {"B265": 1.675, "Si177": 1.727, "Si179": 1.746}, "bond_angles_degrees": [107.1, 125.4, 127.5], "iao_charge": -0.63, "iao_charge_in_the_clean_stack": -1.15}], "new_bonds_angstrom": {"N20–B265": 1.68, "O192–B265": 1.43, "O231–B265": 1.43, "O238–B265": 1.48}, "largest_move_of_a_host_atom_angstrom": {"within 5 Å": 0.27, "beyond": 0.09}, "hirshfeld_spins": {"N20": 0.61, "O238": 0.1}, "hyperfine_couplings_MHz": [{"atom": "N20", "isotope": "N-14", "isotropic": 26.7, "principal_values": [-9.6, -9.3, 99.0]}, {"atom": "O238", "isotope": "O-17", "isotropic": -7.4, "principal_values": [-44.1, 10.9, 11.1]}, {"atom": "Si177", "isotope": "Si-29", "isotropic": 30.0, "principal_values": [28.7, 29.7, 31.4]}, {"atom": "N57", "isotope": "N-14", "isotropic": 19.0, "principal_values": [13.7, 13.8, 29.6]}], "localised_orbitals": [{"eV": 0.88, "spin": "down", "filling": 0.0, "share_on_the_near_atoms": 0.81, "largest_shares": {"N20": 0.59, "O238": 0.09}}], "included_correction_for_periodic_images_eV": 0.0, "near_atoms_angstrom": {"B265": [0.0, 0.0, 0.0], "O192": [0.72, -1.09, 0.57], "O231": [-1.01, -0.64, -0.79], "O238": [0.94, 1.04, -0.46], "N20": [-0.77, 1.02, 1.09], "Si137": [-1.07, -2.3, -0.88], "Si180": [2.08, 1.66, 0.52], "Si112": [0.95, -1.5, 2.07], "O261": [2.48, 0.52, 1.6], "Si179": [-1.51, 2.55, 0.69], "Si177": [-0.96, 0.79, 2.79], "O228": [-1.31, 2.71, -0.88], "N41": [0.23, -0.38, 3.14], "O204": [1.49, -0.88, -2.75], "O223": [0.15, -2.86, -1.76], "O263": [-1.04, -3.43, 0.29], "N18": [1.63, 2.93, 1.61]}}, "change of HSE06's formation energy in a cell of twice the area, eV": 0.0, "higher_forms_without_the_electronic_search": {"r²SCAN": [{"eV_higher": 0.41, "net_spin_moment_mu_B": 1, "new_bonds_angstrom": {"N20–B265": 1.43, "O192–B265": 1.38, "O238–B265": 1.39}}, {"eV_higher": 1.08, "net_spin_moment_mu_B": 1, "new_bonds_angstrom": {"N20–B265": 1.46, "O231–B265": 1.38, "O238–B265": 1.39}}]}}, {"charge": "−1", "formation_energy_eV": {"HSE06": 3.54, "HISS": 4.23, "r²SCAN": 3.0}, "in_HSE06": {"net_spin_moment_mu_B": 0, "atoms": [{"atom": "B265", "bonds_angstrom": {"O192": 1.468, "O231": 1.469, "O238": 1.499, "N20": 1.587}, "bond_angles_degrees": [99.1, 100.8, 107.9, 112.0, 116.3, 121.7], "iao_charge": 0.59}], "new_bonds_angstrom": {"N20–B265": 1.59, "O192–B265": 1.47, "O231–B265": 1.47, "O238–B265": 1.5}, "largest_move_of_a_host_atom_angstrom": {"within 5 Å": 0.3, "beyond": 0.14}, "included_correction_for_periodic_images_eV": 0.17, "near_atoms_angstrom": {"B265": [0.01, 0.09, 0.03], "O231": [-0.99, -0.6, -0.8], "O192": [0.71, -1.08, 0.57], "O238": [1.03, 1.01, -0.56], "N20": [-0.68, 1.05, 1.09], "Si137": [-1.03, -2.25, -0.86], "Si180": [2.07, 1.66, 0.49], "Si112": [0.94, -1.5, 2.07], "Si179": [-1.45, 2.48, 0.72], "Si177": [-0.97, 0.75, 2.7], "O261": [2.48, 0.55, 1.61], "O228": [-1.31, 2.72, -0.87], "N41": [0.22, -0.39, 3.14], "O204": [1.53, -0.89, -2.77], "O223": [0.17, -2.85, -1.75], "O263": [-1.02, -3.41, 0.3], "N18": [1.67, 2.97, 1.58]}}, "change of HSE06's formation energy in a cell of twice the area, eV": 0.0}], "to_add_to_HSE06's_formation_energies_eV": {"with Si from amorphous SiO₂ that is in equilibrium with the element O": -8.58}, "agreement_of_the_functionals": {"formation_energies_of_one_sign": "3 of 3"}, "run_times": ["r²SCAN relaxation in our DFT code (264 atoms): 37 s on 16 vCPUs (AMD EPYC).", "search of the defect's forms with the learned potential PET-MAD, 2 runs (264 atoms): 242 to 670 s each on 16 vCPUs (AMD EPYC, Intel Xeon).", "r²SCAN single point with a search for lower states in our DFT code (264 atoms): 89 s on 16 vCPUs (AMD EPYC).", "r²SCAN rough single points on the proposed forms in our DFT code, 5 runs (264 atoms): 31 to 143 s each on 16 vCPUs (AMD EPYC 9755, Intel Xeon 6975P-C).", "r²SCAN relaxation in our DFT code, 14 runs (264 atoms): 10 to 28 s each on one H100.", "relaxations with a learned potential, and not DFT, 6 runs (264 atoms): 5 to 18 s each on one shared H100.", "r²SCAN single point with a search for lower states in our DFT code, 3 runs (264 atoms): 13 to 14 s each on one H100.", "HSE06 relaxation in our DFT code (264 atoms): 22 s on one H200.", "HSE06 single point with a search for lower states in our DFT code (264 atoms): 29 s on one H200.", "HSE06 relaxation in our DFT code, 6 runs (264 to 528 atoms): 22 to 62 s each on one H100.", "HSE06 single point with a search for lower states in our DFT code, 4 runs (264 atoms): 29 to 34 s each on one H100.", "HISS single point with a search for lower states in our DFT code, 3 runs (264 atoms): 44 to 49 s each on one H100.", "HISS single point with a search for lower states in our DFT code (264 atoms): 62 s on one H200.", "TASK single point with a search for lower states in our DFT code, 3 runs (264 atoms): 11 to 13 s each on one H100.", "TASK single point with a search for lower states in our DFT code (264 atoms): 92 s on 16 vCPUs (AMD EPYC).", "HSE06 relaxation in our DFT code (528 atoms): 490 s on 60 vCPUs (Intel Xeon)."]}